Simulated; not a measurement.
{"formula": "AgIn3P2Se2", "space_group": "P-4m2", "property": "point defect", "of": {"defect": "Se on P's site"}, "method": {"name": "HSE06 supercell at one k-point, with the atoms held where r²SCAN+rVV10 left them after a search in PBEsol, and corrected for its size", "program": "VASP 6.6.1, with our DFT code for the band gap and the permittivities, and pydefect 0.10.1 for the correction"}, "notes": ["Charges from +1 to −1 were calculated, in a supercell of 64 atoms whose images lie 11.8 Å apart. There, at one mean-value k-point, away from Γ, VASP relaxed eleven defect structures with PBEsol, and then, with r²SCAN+rVV10, the best at each charge that the defect held. A relaxation stops, often at its first step in the second functional, once it is predicted to gain under 4 meV more in the first or 8 meV in the second, and that gain is counted. One that runs out of steps may have up to 50 meV left. The size correction (after Kumagai and Oba) uses a static permittivity of 10.3 to 11.2 by axis, from our DFT code's perturbation theory with r²SCAN. That functional gives this crystal a direct gap of only 0.47 eV, so the permittivity is a rough one, from a coarse k-mesh that avoids the points of high symmetry.", "Only the nearest neighbours are listed, so longer bonds may be left out.", "A shallow level's depth isn't the hybrid's own, since the model takes its mass and permittivity from the study in r²SCAN.", "The remaining notes are on the crystal's structure and ground state.", "r²SCAN+rVV10 puts Cu's and Ag's filled d levels too high, so such a compound's gap is typically 0.6 to 1.1 eV too narrow, and can close."], "caution": "Some of these results are doubtful; see the notes after them.", "values": {"host_band_gap_eV": 0.94, "stable_charges": [1, 0], "transition_levels": [{"charges": "+1/0", "above_valence_band_eV": 0.93, "below_conduction_band_eV": 0.01, "kind": "shallow donor"}]}, "structure": {"cell": {"a": 4.175, "c": 12.172}, "sites": [["Ag", "1a", 0, 0, 0], ["In", "1d", 0, 0, 0.5], ["In", "2f", 0.5, 0.5, 0.2597], ["P", "2g", 0, 0.5, 0.3795], ["Se", "2g", 0, 0.5, 0.8686]], "relaxed_in": "r²SCAN+rVV10", "starting_structure": "a calculated one, made by putting other elements into a structure from the Materials Project or the Crystallography Open Database and relaxing it with the learned potential PET-OMat"}, "ground_state": {"method": "r²SCAN+rVV10", "program": "our DFT code", "energy_above_hull_meV_per_atom": 12, "magnetic_order": "none"}, "notes_on_the_results": {"notes": ["VASP then ran HSE06 on two of the defect's structures and on the perfect cell, with the atoms held. Those are the states that were stable in r²SCAN or might become so, and the hybrid hasn't tested any other charge. The valence-band top is the perfect cell's highest level, moved by r²SCAN's step from its k-point to the true top, and the gap of 0.9 eV is HSE06's by our DFT code.", "As the Fermi level rises through the gap, the defect's charge goes from +1 to 0. (+1/0) is shallow: no deeper state of its electron was found, and a hydrogen-like model with a calculated band mass of 0.091 free-electron masses binds it by roughly 0.01 eV. No negative state was found to be stable in the gap.", "Counting from the valence-band top, the study from r²SCAN+rVV10's energies, in the same gap, has (+1/0) shallow, about 0.01 eV from the conduction-band bottom by a hydrogen-like model.", "At a charge of +1, it has 4 In at 2.71 Å, where P had 4 In at 2.55 Å.", "In HSE06 some of the charge is in a band at a charge of 0, so that state is left out.", "At a charge of −1 the extra electrons spread widely from each of the search's usual starting structures that settled in PBEsol, whose conduction band lies too low. So four distorted starting structures were relaxed again at a k-point where that band lies 0.66 eV higher. The lowest structure that kept those electrons localised was relaxed in r²SCAN+rVV10 at the usual k-point, and kept them there too.", "These further numbers aren't settled. A state at a charge of 0 isn't counted, since some of the charge is in a band. If it is counted, then by HSE06's own states, at +1 and 0, (+1/0) lies 0.65 eV inside the conduction band. The energy of so spread an electron depends on the cell. At its one k-point, the perfect crystal's lowest empty level lies 0.93 eV above the conduction-band bottom, and the electron gains up to 0.08 eV by exchange with itself."], "on_the_method": {"known_error": "This sort of defect wasn't checked systematically, but donors' levels deeper than 0.1 eV were 0.3 eV from measured ones on average, and anion vacancies' 0.5 eV."}}, "run_times": {"this_property": ["Our DFT code, r²SCAN single point, 2 runs (8 atoms): 8 s (50 k-points) and 14 s (243 k-points) on 4 vCPUs (AMD EPYC).", "Our DFT code, r²SCAN single point with band energies, 2 runs (8 atoms, 128 k-points): 12 s (bands at 3 k-points) and 20 s (bands at 78 k-points) on 4 vCPUs (AMD EPYC).", "Our DFT code, HSE06 single point, 2 runs (8 atoms, 147 k-points): 49 to 68 s each on 16 vCPUs (AMD EPYC).", "Our DFT code, r²SCAN single point with band energies (8 atoms, 147 k-points, bands at 4 k-points): 12 s on 4 vCPUs (AMD EPYC).", "Our DFT code, r²SCAN DFPT permittivity and Born charges with their ground state (8 atoms, 36 k-points): 3.8 min on 4 vCPUs (AMD EPYC).", "Our DFT code, r²SCAN DFPT Γ-point phonons with their ground state (8 atoms, 36 k-points): 12 min on 4 vCPUs (AMD EPYC).", "pydefect, finite-size charge corrections, 12 runs: 2 to 3 s each on 4 vCPUs, summing to 27 s.", "Its runs, timed or not, include those on the perfect crystal, and the semilocal search for the defect's structures."]}}